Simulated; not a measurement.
{"formula": "Ni2PtIn", "space_group": "I4/mmm", "property": "electric field gradients and quadrupole couplings", "method": {"name": "r²SCAN", "program": "our DFT code", "known_error": "These runs use's own PAW data, which differ from the ground state's."}, "notes": ["The gradients are for atoms at rest. Vzz is the tensor's principal value of largest size. A coupling is the size of eQVzz/h, for the isotope's tabulated quadrupole moment Q (Stone, IAEA, INDC(NDS)-0833, 2021).", "Spin–orbit coupling is left out, which can move the gradients at and beside Pt and In. In our tests it moved some heavy elements' by next to nothing, and Bi's in Bi₂Se₃ by over half.", "We haven't compared a gradient at Pt with measurement, so the known error doesn't cover it."], "caution": "Some of these results are doubtful; see the notes after them.", "values": {"sites": {"Ni": {"Vzz_1e21_V_per_m2": 1.03, "asymmetry": 0.0, "isotope": "61Ni", "quadrupole_coupling_size_MHz": 4.04, "highest_NQR_line_MHz": 2.02}, "Pt": {"Vzz_1e21_V_per_m2": -5.12, "asymmetry": 0.0, "Vzz_axis": "along c"}, "In": {"Vzz_1e21_V_per_m2": 2.51, "asymmetry": 0.0, "isotope": "115In", "quadrupole_coupling_size_MHz": 46.9, "highest_NQR_line_MHz": 7.82}}}, "structure": {"cell": {"a": 4, "c": 6.935}, "sites": [["Ni", "4d", 0, 0.5, 0.25], ["Pt", "2a", 0, 0, 0], ["In", "2b", 0, 0, 0.5]], "relaxed_in": "r²SCAN", "starting_structure": "a calculated one from the Alexandria database"}, "ground_state": {"method": "r²SCAN", "program": "our DFT code", "energy_above_hull_meV_per_atom": 126, "magnetic_order": "none"}, "notes_on_the_results": {"notes": ["By Löwdin's projections in our DFT code, Pt's d orbitals hold 9.10 electrons, and dxy + dx²−y² − (dxz + dyz)/2 − dz² is −0.05, with z along the axis of Vzz. These counts move charge from anions to cations, so they compare only between sites with like neighbours, and to about 0.03 electron. A positive imbalance makes Vzz more positive, but uneven p orbitals, which aren't counted, often outweigh it.", "The gradient at Pt is what is left of large parts that cancel.", "The gradient at Ni is less sure than the known error says. In our repeats of gradients over 0.3 × 10²¹ V/m² that passed our other checks, our DFT code's and VASP's sizes differed by over a quarter at 17 of 48 sites of Ni, against 4% of the sites of most other elements.", "At Ni and In, a coarser mesh of k-points may change the gradient by up to a quarter, or by 0.04 × 10²¹ V/m² where it is small.", "The remaining notes are on the crystal's structure and ground state.", "Another structure of this formula, one built by analogy with a form of Ni₂PtGa, in space group P4/mmm, lies 42 meV per atom below the crystal."]}, "run_times": {"this_property": ["Our DFT code, r²SCAN single point with electric field gradients (4 atoms, 18,432 k-points): 42 s on 4 vCPUs (Intel Xeon).", "Our DFT code, r²SCAN single point with electric field gradients on a coarser k-mesh as a check (4 atoms, 7,776 k-points): 55 s on 4 vCPUs (Intel Xeon).", "Our DFT code, r²SCAN single point (4 atoms, 3,888 k-points): 30 s on 4 vCPUs (Intel Xeon).", "Together these used 8.5 vCPU-minutes."]}}